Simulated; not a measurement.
{"formula": "Ba4Cu3Ge20", "space_group": "Pm-3n", "property": "sound speeds, the Debye temperature, and rough estimates of the thermal conductivity", "method": {"name": "Christoffel's equation for sound, starting from the crystal as relaxed in LAK", "program": "VASP 6.6.1", "in_general": "The elastic constants, from strained cells in the ground state's own method, give the speeds and the Debye temperature. Cahill's model gives the conductivity of a glass, and Slack's formula a rough one for the crystal, with no scattering calculated and the anharmonicity guessed from Poisson's ratio. In our test on 51 measured crystals, with r²SCAN's elastic constants, Slack's was typically off by a factor of 2.6, either way. The ground state's own program gives the stresses. Our own scripts fit the elastic constants to them, and apply the published formulas."}, "structure": {"cell": {"a": 10.89}, "sites": [["Ba", "2a", 0, 0, 0], ["Ba", "6c", 0.25, 0, 0.5], ["Cu", "6d", 0.25, 0.5, 0], ["Ge", "16i", 0.183, 0.183, 0.183], ["Ge", "24k", 0, 0.1191, 0.3156]], "relaxed_in": "LAK", "starting_structure": "a measured one from the Crystallography Open Database"}, "values": {"longitudinal_sound_speed_of_a_polycrystal_in_km/s": null, "shear_sound_speed_of_a_polycrystal_in_km/s": null, "Debye_mean_of_the_sound_speeds_in_km/s": null, "highest_sound_speed_in_any_direction_in_km/s": null, "lowest_sound_speed_in_any_direction_in_km/s": null, "acoustic_impedance_of_a_polycrystal_in_MRayl": null, "Debye_temperature_from_the_elastic_constants_in_K": null, "least_lattice_thermal_conductivity_at_300_K_by_Cahill's_model_in_W/(m_K)": null, "lattice_thermal_conductivity_at_300_K_by_Slack's_formula_in_W/(m_K)": null}, "notes_on_the_results": {"notes": ["Sound, from the elastic constants by VASP's LAK: not settled, since a strained cell's calculation failed."]}, "run_times": {"this_calculation": ["The learned potential PET-OMat, finite-difference Hessian to precondition DFT's relaxation, 2 runs (54 atoms): 17 to 18 s each on 4 vCPUs (AMD EPYC).", "VASP, LAK relaxation in a fixed cell for the elastic constants, unfinished (54 atoms, 6×6×6 k-mesh): 5.0 h on 32 vCPUs (AMD EPYC).", "Together these used 160 vCPU-hours."]}}